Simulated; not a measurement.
{"formula": "Pd8Ga2Se", "space_group": "C2/m", "property": "optical response and colour of a metal", "method": {"name": "r²SCAN", "program": "dft", "known_error": "In our tests on 21 metals, its reflectance near 633 nm missed the measured one by 4 percentage points in the median, but by 19 to 28 in copper, TiN and AuAl₂, and in an earlier test by 38 in VN."}, "notes": ["The spectrum is that of independent particles, without local fields or spin–orbit coupling. The free electrons' damping isn't calculated, but taken as 0.1 eV. The transitions between bands are smeared by 0.1 eV, and their lifetimes, which would smooth peaks and dips, are left out.", "A reflectance is a flat surface's at normal incidence, and the colour is that of its mirror reflection in daylight. They and ε are means over polarisations. The film is free-standing and has that mean ε, and the sunlight is AM1.5G. The sphere is far smaller than the wavelength, and a value for a range is a mean over photon energy.", "The lowest plasmon is taken as the first energy at which ε₁ rises through zero with an ε₂ under 2, or under 5 if that zero is sharp."], "structure": {"cell": {"a": 14.935, "b": 4.144, "c": 5.722, "beta": 107.63}, "sites": [["Pd", "4i", 0.0967, 0, 0.4518], ["Pd", "4i", 0.1628, 0, 0.959], ["Pd", "4i", 0.2954, 0, 0.7005], ["Pd", "4i", 0.4743, 0, 0.2357], ["Ga", "4i", 0.3164, 0, 0.2944], ["Se", "2a", 0, 0, 0]], "relaxed_in": "r²SCAN", "starting_structure": "a calculated one from the Alexandria database"}, "values": {"unscreened_plasma_energy_of_free_electrons_eV": 3.71, "least_unscreened_plasma_energy_over_polarisations_eV": 3.03, "polarisation_of_plasmon_and_onset": "in the direction in which the crystal conducts best", "lowest_plasmon_eV": null, "interband_onset_eV": null, "reflectance_percent": {"450 nm": 49, "550 nm": 52, "633 nm": 54, "650 nm": 54}, "permittivity_at_633_nm": {"ε1": -1.2, "ε2": 19}, "interband_ε2": {"0.5 eV": 70, "0.75 eV": 43, "1 eV": 30, "1.25 eV": 24, "1.5 eV": 23, "2 eV": 18, "3 eV": 13, "5 eV": 5.7}, "plasmonic_quality_−ε1/ε2_at_633_nm": 0.07, "colour_CIELAB": {"L*": 77, "a*": 0, "b*": 3, "C*": 3}, "sunlight_absorbed_by_an_opaque_piece_percent": 42, "daylight_through_a_10_nm_film_percent": 26, "width_of_hyperbolic_range_eV": 0.0, "absorption_of_a_small_sphere_in_water_um2_per_um3": {"400 to 700 nm": 17, "700 to 1350 nm": 6.0}, "mean_interband_ε2_from_800_to_2500_nm": 35}, "ground_state": {"method": "r²SCAN", "program": "dft", "energy_above_hull_meV_per_atom": 24, "magnetic_order": "none"}, "notes_on_the_results": {"notes": ["The free electrons' plasma energy is 3.71 eV (4.6 along b, 3.4 nearly perpendicular to the ab plane and 3.0 at 7° from a). The plasmon is given for light polarised in the direction in which the crystal conducts best. That polarisation's ε₁ first rises through zero at 1.80 eV, but with an ε₂ of 15 that is too damped to count as a plasmon. That polarisation has no plasmon up to 24 eV.", "For light polarised in the direction in which the crystal conducts best, the ε₂ of the transitions between bands is already over 1 at 0.3 eV, the lowest energy that is looked at, so no onset is given.", "At 633 nm, by axis, ε is −3.7 + 19i nearly perpendicular to the ab plane, −0.43 + 21i at 4° from a and 0.38 + 16i along b. Depending on the polarisation, the reflectance runs from 50 to 56%, a contrast of 7 points by the unrounded values.", "The absorption of a small sphere of it in water has no strong, clear peak between 0.5 and 5 eV, but rises to 78 μm² per μm³ by 5 eV. The sphere's plasmon needs ε₁ near −3.5 and a small ε₂.", "From 1.08 eV to 1.55 eV, ε₁ is negative for one polarisation and positive for another, and that is the widest of several such stretches. But to count as hyperbolic it has to be larger in size than ε₂ in both, and no such range is 0.05 eV wide. Within that stretch it comes nearest at 1.40 eV, where ε is −5.3 + 17i along b and 1.9 + 28i at 23° from a.", "The remaining notes are on the crystal's structure and ground state.", "Another structure of this formula, one built by analogy with a form of Pd₈In₂Se, in space group P4/mmm, lies 5 meV per atom below the crystal."]}, "run_times": {"this_property": ["r²SCAN single point with independent-particle optics (11 atoms, 405 k-points, 187 bands, k·p interpolation between the k-points): 97 s on 16 vCPUs (AMD EPYC)."]}}